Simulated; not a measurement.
{"formula": "Mg5Zn24", "space_group": "I-43m", "property": "orbital make-up of the electronic states", "method": {"name": "r²SCAN, with Löwdin's projections of the states", "program": "our DFT code", "known_error": "In our tests on 61 crystals, our DFT code and VASP agreed within 0.05 eV on a centre and 1 point on a share nine times in ten, but another choice of orbitals often changes a share by 10 to 60% of itself, and typically moves a centre by 0.1 eV, or by 0.3 for an early metal's d and 0.7 for a metal's p."}, "notes": ["Our DFT code projects the states on free atoms' orbitals, made orthogonal by Löwdin's method, and our own script averages over energy, so counts and shares are approximate.", "A shell's centre is the mean energy of the middle 80% of its filled states, over all its element's atoms, and its marks are the means around their 10% and 90% points. Its count includes its share of the bonds, so a formally empty shell has one too.", "In our tests against measurement (in arXiv:1505.05245 and arXiv:2007.11150), r²SCAN put the d states of Zn and Cd 1.6 to 3.2 eV too high.", "Energies are from the Fermi level, and states are counted down to −17 eV. A shell may have gaps between its marks, so its centre is a mean and needn't be a level. Weight in a distant band can pull a mark far out, and the centre too.", "Densities of states are of both spins, and are converged to about 5%, except beside narrow peaks and in dips. Those at the Fermi level are averaged over about 0.1 eV, so beside a steep edge they take in its tail."], "caution": "Some of these results are doubtful; see the notes after them.", "values": {"filled_shells": {"Zn 3d": {"electrons_per_atom": 10.0, "centre_eV": -7.79, "lower_mark_eV": -8.4, "upper_mark_eV": -7.3}}, "states_at_the_fermi_level_per_eV_per_atom": 0.31, "mean_states_per_eV_per_atom_in_ranges_from_the_fermi_level": {"−1.5 to 0 eV": 0.3, "−0.3 to 0 eV": 0.32, "0 to 0.3 eV": 0.27, "0 to 1.5 eV": 0.25}, "shares_at_the_fermi_level_percent": {"Zn 3d": 2, "the rest": 98}, "states_at_the_fermi_level_per_eV_per_atom_of_its_element": {"Zn 3d": 0.007}}, "structure": {"cell": {"a": 9.59}, "sites": [["Mg", "2a", 0, 0, 0], ["Mg", "8c", 0.1866, 0.1866, 0.1866], ["Zn", "24g", 0.092, 0.092, 0.7167], ["Zn", "24g", 0.1407, 0.1407, 0.4635]], "relaxed_in": "r²SCAN", "starting_structure": "a calculated one from the Alexandria database"}, "ground_state": {"method": "r²SCAN", "program": "our DFT code", "energy_above_hull_meV_per_atom": 37, "magnetic_order": "none"}, "notes_on_the_results": {"notes": ["Within 1.5 eV of the Fermi level the density of states, per eV and atom and averaged over about 0.1 eV, is highest (0.35) at −1.40 eV. Within 1.5 eV of the Fermi level it is lowest (0.17) at +0.60 eV.", "The rest of the states lies in shells that aren't named, such as most elements' outer s, or in no orbital, as between the atoms. At the Fermi level it is so large that the named shells are a poor description. Most metals' empty p shells aren't projected on, so their neighbours' counts and shares take in part of that weight."]}, "run_times": {"this_property": ["Our DFT code, r²SCAN single point with density of states (29 atoms, 6×6×6 k-mesh, 10×10×10 k-mesh for the density of states): 97 s on 16 vCPUs (Intel Xeon)."]}}